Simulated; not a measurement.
{"formula": "PaOsSn", "space_group": "P-62m", "property": "Mössbauer parameters", "of": {"nucleus": "119Sn"}, "method": {"name": "r²SCAN", "program": "dft", "known_error": "In our tests its isomer shifts missed 27 measured ones by 0.12 mm/s on average, and its splittings were typically a quarter off, and too large for tin(II)."}, "notes": ["The parameters are for atoms at rest. Velocities are for the γ ray of 23.87 keV. The splitting has the sign of eQVzz, for the excited level's tabulated quadrupole moment Q of −132 mb (Stone, IAEA, INDC(NDS)-0833, 2021).", "The isomer shift is against CaSnO₃ or SnO₂, from the density at the nucleus by a straight line that is fitted to the measured shifts of 27 sites. How well it ranks similar crystals hasn't been tested.", "Spin–orbit coupling is left out, which can move the gradients at and beside Pa, Os and Sn. In our tests it moved some heavy elements' by next to nothing, and Bi's in Bi₂Se₃ by over half.", "The remaining notes are on the crystal's structure and ground state.", "Few compounds of Pa have been made, so a missing competing phase is likelier than usual.", "DFT can miss strong correlation in the 5f bands of protactinium, so the real states at the Fermi level may be quite different."], "values": {"sites": {"Sn": {"isomer_shift_mm_per_s": 1.59, "quadrupole_splitting_mm_per_s": 0.59, "Vzz_1e21_V_per_m2": -7.08, "asymmetry": 0.27, "Vzz_axis": "along c"}}}, "structure": {"cell": {"a": 7.398, "c": 4.014}, "sites": [["Pa", "3f", 0.411, 0, 0], ["Os", "1a", 0, 0, 0], ["Os", "2d", "1/3", "2/3", 0.5], ["Sn", "3g", 0.7469, 0, 0.5]], "relaxed_in": "r²SCAN", "starting_structure": "a calculated one from the Alexandria database"}, "ground_state": {"method": "r²SCAN", "program": "dft", "energy_above_hull_meV_per_atom": 0, "magnetic_order": "none"}, "notes_on_the_results": {"notes": ["By Löwdin's projections, Sn's valence shell holds 1.21 s and 2.68 p electrons, of which the p orbital along the axis of Vzz holds 0.95 electrons, and the two across it 0.87 each on average. These counts move charge from anions to cations, so they compare only between sites with like neighbours, and to about 0.03 electron. In our tests an imbalance of under 0.2 electron followed the gradient poorly. In a few test crystals an s electron was worth about +3.6 mm/s of shift, and a p electron −0.4.", "The remaining notes are on the crystal's structure and ground state.", "Spin–orbit coupling takes the ground state's density of states at the Fermi level from 0.37 to 0.45 per eV per atom."]}, "run_times": {"this_property": ["r²SCAN single point with electric field gradients (9 atoms, 2,420 k-points): 73 s on 16 vCPUs (Intel Xeon).", "r²SCAN single point with electric field gradients (9 atoms, 1,296 k-points): 1.9 min on 4 vCPUs (Intel Xeon).", "r²SCAN single point (9 atoms, 588 k-points): 68 s on 4 vCPUs (Intel Xeon).", "Together these used 31 vCPU-minutes."]}}